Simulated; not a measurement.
{"formula": "YSc3Mg12", "space_group": "P4/mmm", "property": "magnetic ground state among collinear orders", "method": {"name": "r²SCAN", "program": "dft", "known_error": "On metals with no moment on V to Ni or in an f shell in our tests, it told rightly whether a magnet has a net moment or is an antiferromagnet in 4 of 7, gave moments to 7 of 18 that have no magnetic order, and made weak magnets' moments several times too large. Its competing phases and elements may have used any of our builds. Put on one zero, their energies agreed within 0.13 meV per atom in nine of ten, but about one magnetic run in fifty ended in another state."}, "notes": ["The moments are spins alone, and a site's is that within a sphere whose radius is about 0.4 of its atom's shortest bond.", "A label such as Sc1 counts that element's sites, in the structure's order."], "caution": "Some of these results are doubtful; see the notes after them.", "structure": {"cell": {"a": 4.578, "c": 17.957}, "sites": [["Y", "1a", 0, 0, 0], ["Sc", "1b", 0, 0, 0.5], ["Sc", "2g", 0, 0, 0.2553], ["Mg", "1c", 0.5, 0.5, 0], ["Mg", "1d", 0.5, 0.5, 0.5], ["Mg", "2h", 0.5, 0.5, 0.2555], ["Mg", "4i", 0, 0.5, 0.1319], ["Mg", "4i", 0, 0.5, 0.3777]], "relaxed_in": "r²SCAN", "starting_structure": "a calculated one from the Alexandria database"}, "values": {"magnetic_order": "antiferromagnetic", "kind_of_order_is_decided_in_this_method": true, "net_moment_μB_per_formula_unit": 0.0, "site_moments_μB": {"Y": [0.33, -0.33], "Sc1": [0.54, -0.54], "Sc2": [0.54, -0.54]}, "list_of_orders": [{"order": "the ground state's order (spins opposed in all of the Sc1–Sc2 pairs at 4.39 Å)", "energy_meV_per_magnetic_atom": -23}, {"order": "no moments", "energy_meV_per_magnetic_atom": 0}]}, "ground_state": {"method": "r²SCAN", "program": "dft", "energy_above_hull_meV_per_atom": 10}, "notes_on_the_results": {"notes": ["By their coarse meshes of k-points, the list's energies can be several meV off.", "Spins are opposed in all of the Sc1–Sc2 pairs at 4.39 Å and in all of the Sc1–Sc1 pairs at 4.58 Å. Only some starts reach its moments, and DFT often gives such a metal moments that the real one lacks, so this one's may not be real.", "This is the lowest state found from 27 collinear starts. The list's distances and energies, per Y or Sc atom, are from rougher runs with fewer k-points, on one structure close to the final one. With the two compared states relaxed and with the full k-points, this state lies 7.4 meV per Y or Sc atom below the state without moments."]}}